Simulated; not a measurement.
{"formula": "Mn5Co6Ge", "space_group": "Immm", "property": "relaxed structure and formation energy", "method": {"name": "r²SCAN", "program": "dft", "known_error": "On magnetic metals in our tests, it missed measured formation enthalpies by 0.08 eV per atom and volumes by 2% on average. Its competing phases and elements may have used one too. Put on one zero, their energies agreed within 0.13 meV per atom in nine of ten, but about one magnetic run in fifty ended in another state."}, "notes": ["A learned potential took the relaxation's first steps, and DFT finished it. No distortion of lower symmetry was looked for, except any that an order of spins or orbitals brings, so the crystal may be unstable against one.", "The hull is built from a list of measured and predicted phases of these elements, in the same method. Most of those were relaxed by a learned potential and then loosely by DFT, which in a few left the potential's cell as it was.", "In our tests the cohesive energies of 22 transition metals missed by 0.4 eV per atom on average, and a compound carries its elements' errors in proportion.", "The states at the Fermi level are averaged over about 0.1 eV.", "A label such as Mn1 counts that element's sites, in the structure's order.", "The formation energy is relative to antiferromagnetic δ-Mn (lower in r²SCAN than its usual form), ferromagnetic fcc Co (lower in r²SCAN than its usual form) and diamond Ge.", "Our list of phases has no other structure of this formula, so none was compared.", "r²SCAN puts the magnetic metals Cr, Fe and Co too low in energy beside many of their compounds, so one that has been made can seem unstable, most of all where that element is among its competing phases. In our tests, the formation energies of CoSb, Co₂P, Zr₂Co, HfCo₂, FeGe, FeSi and Cr₃Si lay about 0.1 to 0.2 eV per atom above measured ones, but those of Pt's alloys with Cr or Fe (CrPt₃, FePt, FePt₃ and Fe₃Pt) lay about as far below.", "r²SCAN can give a metal moments that are too large, or that the real one lacks, and can choose the wrong order.", "r²SCAN's large moments on Mn made several metals' volumes over 5% too large in our tests."], "structure": {"cell": {"a": 4.013, "b": 5.69, "c": 12.062}, "sites": [["Mn", "2a", 0, 0, 0], ["Mn", "4i", 0, 0, 0.3332], ["Mn", "4j", 0.5, 0, 0.1667], ["Co", "4h", 0, 0.251, 0.5], ["Co", "8l", 0, 0.2497, 0.1672], ["Ge", "2d", 0.5, 0, 0.5]], "relaxed_in": "r²SCAN", "before_relaxation": {"source": "a calculated one from the Alexandria database", "space_group": "Immm", "cell": {"a": 4.033, "b": 5.723, "c": 12.126}, "sites": [["Mn", "2a", 0, 0, 0], ["Mn", "4i", 0, 0, 0.333], ["Mn", "4j", 0.5, 0, 0.1666], ["Co", "4h", 0, 0.2521, 0.5], ["Co", "8l", 0, 0.249, 0.1675], ["Ge", "2d", 0.5, 0, 0.5]]}}, "values": {"formation_energy_eV_per_atom": -0.171, "energy_above_hull_meV_per_atom": 46, "cohesive_energy_eV_per_atom": 4.2, "band_gap_eV": 0.0, "states_at_fermi_level_per_eV_per_atom": 0.53, "unenhanced_sommerfeld_coefficient_mJ_per_K2_per_mol_of_atoms": 1.24, "density_g_per_cm3": 8.45, "volume_Å3_per_atom": 11.48, "magnetic_order": "ferromagnetic", "kind_of_order_is_decided_in_this_method": true, "net_moment_μB_per_formula_unit": 21.0, "dimensions_of_bonding": 3, "is_polar": false, "nearest_neighbours_Å": {"Co–Ge": 2.46, "Mn–Co": 2.46}, "neighbours": {"Mn1": "8 Co (4 at 2.46 and 4 at 2.47 Å), 4 Mn at 2.84 Å and 2 Ge at 2.84 Å", "Mn2": "8 Co (6 at 2.46 and 2 at 2.47 Å), 4 Mn at 2.84 Å and 2 Ge at 2.84 Å", "Mn3": "8 Co at 2.46 Å and 6 Mn at 2.84 Å", "Co1": "6 Mn (4 at 2.46 and 2 at 2.47 Å), 2 Ge at 2.46 Å and 6 Co (1 at 2.83, 4 at 2.84 and 1 at 2.86 Å)", "Co2": "7 Mn (6 at 2.46 and 1 at 2.47 Å), 1 Ge at 2.47 Å and 6 Co (2 at 2.83, 3 at 2.84 and 1 at 2.85 Å)", "Ge": "8 Co (4 at 2.46 and 4 at 2.47 Å) and 6 Mn at 2.84 Å"}, "lowest_mixture_of_other_formulas": [{"formula": "MnCo2", "space_group": "Cmmm", "share_of_atoms": 0.333, "formation_energy_eV_per_atom": -0.151, "structure_is_from": "our own calculations"}, {"formula": "Mn2Co", "space_group": "I4/mmm", "share_of_atoms": 0.333, "formation_energy_eV_per_atom": -0.227, "structure_is_from": "our own calculations"}, {"formula": "Co2MnGe", "space_group": "Fm-3m", "share_of_atoms": 0.333, "formation_energy_eV_per_atom": -0.272, "structure_is_from": "the Materials Project"}], "energy_above_that_mixture_meV_per_atom": 46}, "notes_on_the_results": {"notes": ["The relaxed crystal is itself among the listed phases, one from Alexandria."]}, "run_times": {"relaxation_and_ground_state": ["The learned potential PET-OMat, first guess at the structure, which DFT may not use (12 atoms): 9 s on 4 vCPUs (Intel Xeon).", "r²SCAN single point (12 atoms, 64 k-points, spin-polarised): 16 s on 4 vCPUs (AMD EPYC).", "r²SCAN single point, 22 runs (spin-polarised): from 7 s (12 atoms, 320 k-points, light settings) to 54 s (24 atoms, 324 k-points) on 16 vCPUs (AMD EPYC), summing to 6.7 min.", "r²SCAN relaxation, 6 runs (spin-polarised): from 20 s (12 atoms, 243 k-points, 6 steps) to 1.8 min (48 atoms, 70 k-points, 8 steps) on 16 vCPUs (AMD EPYC), summing to 5.5 min.", "r²SCAN single point, 9 runs (spin-polarised, light settings): from 33 s to 4.1 min (both of those: 12 atoms, 320 k-points) on 16 vCPUs (AMD EPYC), summing to 20 min.", "r²SCAN single point, 7 runs (24 atoms, 160 k-points, spin-polarised, light settings): 4.3 to 8.5 min each on 32 vCPUs, summing to 42 min.", "r²SCAN single point, with its SCF unconverged, 7 runs (24 atoms, 160 k-points, spin-polarised, light settings): 3.8 to 5.3 min each on 16 vCPUs (AMD EPYC), summing to 32 min.", "r²SCAN single point with band energies, 2 runs (12 atoms, 576 k-points, spin-polarised): 16 s (bands at 16 k-points) and 33 s (bands at 249 k-points) on 16 vCPUs (AMD EPYC).", "Together these used 40 vCPU-hours."]}}